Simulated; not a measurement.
{"formula": "La4N2S3", "space_group": "Pnnm", "property": "spin–orbit splittings at the band edges", "method": {"name": "r²SCAN with spin–orbit coupling", "program": "dft", "known_error": "In our tests on 11 semiconductors with no atom heavier than tellurium, r²SCAN's split-off energies were typically 5% under the measured ones (in Carrier and Wei, arXiv:cond-mat/0403409), while its gaps are usually too narrow, and its spin splittings have had only one test against measurement (Sakano et al., arXiv:1205.3005)."}, "notes": ["The bands, and so the gap, were made self-consistent with spin–orbit coupling, with no atom moved.", "The crystal has an inversion, which with time reversal keeps every level twofold, so no band's spins are split.", "Coordinates of k are in the reciprocal axes of the conventional cell.", "The remaining notes are on the crystal's structure and ground state.", "The gap in r²SCAN is typically 20 to 30% too narrow, by our tests."], "structure": {"cell": {"a": 6.723, "b": 15.665, "c": 4.086}, "sites": [["La", "4g", 0.2197, 0.435, 0], ["La", "4g", 0.2716, 0.1556, 0], ["N", "4g", 0.1268, 0.5831, 0], ["S", "2a", 0, 0, 0], ["S", "4g", 0.2894, 0.7984, 0]], "relaxed_in": "r²SCAN", "starting_structure": "a calculated one from the Materials Project"}, "values": {"r²SCAN_gap_without_the_coupling_eV": 1.42, "r²SCAN_gap_with_the_coupling_eV": 1.4, "valence_top_at": "zone-boundary point k = (0.5, 0, 0.5)", "conduction_bottom_at": "Γ", "valence_spin_splitting_meV": 0, "valence_spin_splitting_coefficient_α_eV_Å": 0, "conduction_spin_splitting_meV": 0, "conduction_spin_splitting_coefficient_α_eV_Å": 0}, "ground_state": {"method": "r²SCAN", "program": "dft", "energy_above_hull_meV_per_atom": 0, "magnetic_order": "none"}, "notes_on_the_results": {"notes": ["Without the coupling, neither edge is a threefold level that lies clear of the other bands, so no split-off energy is given."]}, "run_times": {"this_property": ["r²SCAN+SOC single point with band energies (18 atoms, 24 k-points, with a search for the band edges): 14 min on 16 vCPUs (AMD EPYC)."]}}